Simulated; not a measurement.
{"formula": "SrF2", "space_group": "P6_3/mmc", "property": "infrared spectrum", "method": {"name": "r²SCAN, from the harmonic vibrations at Γ and the Born charges", "program": "dft", "known_error": "In our tests of r²SCAN on 200 measured infrared and Raman lines of 41 crystals, half of the frequencies were within 1.6% and nine in ten within 7%, soft ones worst, but no intensity was compared with a measurement."}, "notes": ["By symmetry, the optical modes are 2E2g, seen in Raman spectra alone; 2A2u + 2E1u, seen in infrared spectra alone; and 2B1g + B2u + E2u, seen in neither.", "Only a few kinds of bond are examined in naming a mode's motion, so it may also stretch others.", "The lines are at their harmonic, transverse frequencies, and a negative one is imaginary. Stability away from Γ wasn't calculated. Intensities are areas, averaged over directions and for a mole of the formula as it's written. A relative one has the largest as 100, and is null where symmetry forbids the line. Brackets give the direction of the field that is absorbed. Only the main shares of the kinetic energy are given.", "The remaining notes are on the crystal's structure and ground state.", "A real form can lie above another if it is made at high pressure or temperature. DFT can also misrank two forms, as r²SCAN puts rutile above anatase, and hcp Co above bcc.", "The gap of a halide in r²SCAN is typically 25 to 35% too narrow, by our tests."], "caution": "Some of these results are doubtful; see the notes after them.", "values": {"infrared_active_lines": 4, "strongest_line_cm-1": null, "as_calculated_for_the_unstable_structure": {"strongest_line_cm-1": 154, "its_intensity_km_per_mol": 379, "total_intensity_km_per_mol": 691, "highest_polar_longitudinal_frequency_cm-1": 455, "lines": [{"frequency_cm-1": -69, "symmetry": "A2u (∥ c)", "relative_intensity": 44, "raman_active": false, "kinetic_energy": "F 72%, Sr 28%", "motion": "stretches Sr–F"}, {"frequency_cm-1": 91, "symmetry": "B1g", "relative_intensity": null, "raman_active": false, "kinetic_energy": "F 52%, Sr 48%", "motion": "stretches Sr–F"}, {"frequency_cm-1": 107, "symmetry": "E2g", "relative_intensity": null, "raman_active": true, "kinetic_energy": "Sr 92%"}, {"frequency_cm-1": 154, "symmetry": "E1u (⊥ c)", "relative_intensity": 100, "raman_active": false, "kinetic_energy": "F 77%, Sr 23%", "motion": "stretches Sr–F"}, {"frequency_cm-1": 163, "symmetry": "E2u", "relative_intensity": null, "raman_active": false, "kinetic_energy": "F 100%", "motion": "stretches Sr–F"}, {"frequency_cm-1": 199, "symmetry": "A2u (∥ c)", "relative_intensity": 3, "raman_active": false, "kinetic_energy": "F 98%"}, {"frequency_cm-1": 207, "symmetry": "B1g", "relative_intensity": null, "raman_active": false, "kinetic_energy": "Sr 52%, F 48%"}, {"frequency_cm-1": 311, "symmetry": "B2u", "relative_intensity": null, "raman_active": false, "kinetic_energy": "F 100%"}, {"frequency_cm-1": 359, "symmetry": "E2g", "relative_intensity": null, "raman_active": true, "kinetic_energy": "F 92%"}, {"frequency_cm-1": 376, "symmetry": "E1u (⊥ c)", "relative_intensity": 35, "raman_active": false, "kinetic_energy": "F 93%"}]}}, "structure": {"cell": {"a": 4.125, "c": 5.694}, "sites": [["Sr", "2c", "1/3", "2/3", 0.25], ["F", "2a", 0, 0, 0], ["F", "2d", "1/3", "2/3", 0.75]], "relaxed_in": "r²SCAN", "starting_structure": "a calculated one from the Materials Project"}, "ground_state": {"method": "r²SCAN", "program": "dft", "energy_above_hull_meV_per_atom": 139, "magnetic_order": "none"}, "notes_on_the_results": {"notes": ["No line or strength counts as a value, since the structure is unstable.", "The Born charges, as means over directions and each element's atoms, are 2.49 for Sr and −1.25 for F.", "An imaginary frequency means that in r²SCAN the crystal would distort along that vibration. Moving the atoms along the vibration at 69i cm⁻¹ would lower the space group to P6_3mc.", "The remaining notes are on the crystal's structure and ground state.", "The crystal lies 139 meV per atom above another structure of this formula, a measured one (COD 9009043) in space group Fm-3m."]}, "run_times": {"this_property": ["r²SCAN DFPT Γ-point phonons, permittivity and Born charges with their ground state (6 atoms, 144 k-points, further k-points of its own for the field's response): 16 s on 4 vCPUs (Intel Xeon)."]}}